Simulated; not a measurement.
{"property": "XPS core-level shifts at a defect", "host": "wurtzite GaN", "formula": "GaN", "space_group": "P6_3mc", "defect": "Ge on a site of Ga next to O on a site of N", "symbol": "Ge_Ga–O_N(0)", "charge": 0, "series": ["Core-level shifts of O in wurtzite GaN", "Core-level shifts of Ge in wurtzite GaN", "Core-level shifts of the host's atoms around a guest on a site of Ga next to O on a site of N in wurtzite GaN"], "method": "Every value is calculated by DFT, and not measured, in the plane-wave PAW program VASP 6.6.1. The cell has 156 sites, on a lattice from r²SCAN in our DFT code, with one mean-value k-point, a cutoff of 410 eV, a finer grid for the density than usual and the PAW files Ga_d_GW, Ge_d_GW, N and O. The start is the lowest state of this charge in an earlier search of many sites, shapes and spins, in r²SCAN and HSE06. Its relaxation is in the meta-GGA r²SCAN, as a closed shell. That state's bonds, charges and core levels are used to choose at most three atoms, within 5.5 Å of the defect. On that structure, r²SCAN, the screened hybrid HSE06 and the GGA PBEsol give each one's binding energy as the difference of two total energies (ΔSCF), without and with a whole core hole. Its electron leaves the cell, the valence electrons relax, and the atoms and the other core electrons are held. The hole has no spin, and there is no spin–orbit coupling. Such an energy holds a constant of the PAW file, so only its shift is given, from a reference in the same supercell. Our own code aligns each cell with the perfect one by its far atoms' core levels, and takes out the potential of a charged defect's images, as Kumagai and Oba's point charges (Phys. Rev. B 89, 195205) in the crystal's calculated static permittivity. Bader charges are from critic2, with the smooth valence density summed in the whole density's basins, so they can differ from all-electron ones. The warm-ups start from neutral atoms' density, which in a charged cell draws a harmless warning from VASP's mixer (BRMIX).", "definitions": "A positive shift is to a higher binding energy. It's that between two peaks of one sample, with one Fermi level, in the limit of few defects. A defect that moves the Fermi level also moves all the peaks together, which isn't counted. A charged defect's own potential is counted, with no screening by free carriers or by a nearby defect of the other sign. The initial-state part is from the Kohn–Sham core level in the ground state, and the screening part is the rest, which is negative where the electrons screen the hole better than at the reference. The final state is the one that an SCF with a closed shell reached, and there are no satellites, widths or intensities. Few atoms lie beside a dilute defect, so a shift doesn't show that its peak could be seen. A small v is a vacancy.", "lab_check": "This method missed its lab check, whose mark was a mean miss of 25%. On 36 shifts of a host's atom with one or two known bonds changed, r²SCAN's mean miss was 0.63 eV, or 56% of the measured shifts' mean size (59% in HSE06 and 52% in PBEsol). Of the 34 that were measured at 0.3 eV or more, it gave 33 the right sign and 1 almost no shift, but it gave the smaller shift of Si–H in silicon the wrong sign. All are lines of O, C, Si, Ge or As, so no metal's line was checked, and none was measured at a lone defect in a bulk crystal. They are of the same bond at a surface, at an interface or in a film, where its strain, screening and charge differ. Our shift was too large in 13 of the 14 where our defect was charged (mostly O–H), and too small in 15 of the 22 where it was neutral. On 6 shifts between two forms of a guest, mostly in heavily doped or implanted samples, r²SCAN's mean miss was 2.55 eV (89%), with every sign right. Most of that miss is from two shifts in SiO₂ between forms of opposite charge, which it made about 2.5 times too large.", "known_error": "In our tests in r²SCAN, a cell about twice as large moved 35 shifts at 16 charged defects by a mean 0.02 eV (1.5% of their mean size) and at most 0.08, and 12 shifts at 6 neutral ones by a mean 0.04 eV (6%) and at most 0.15, at a deep defect in silicon. A cutoff of 600 eV with harder PAW files for the light elements moved 20 shifts by a mean 0.01 eV (0.7%). Like atoms' core levels in the perfect cells differ by up to 0.04 eV, and mostly by under 0.01, so a shift of under 0.1 eV means little. Searching 61 defects again, with three times the random moves, found a lower state at 7 of their 183 stable charges (4%).", "lines": [{"line": "O 1s", "atom": "O1", "which": "the defect's own O", "neighbours_in_r²SCAN": "3 Ga at 1.88 to 1.89 Å", "Bader_charge_in_r²SCAN_e": -1.32, "against": "the line of O_N(+1) in the same crystal", "shift_eV": {"r²SCAN": -1.96, "HSE06": -1.99, "PBEsol": -1.82}, "agreement_between_methods": "The three methods agree on the sign. They span 0.17 eV, or 9% of their mean size.", "parts_in_r²SCAN_eV": {"initial_state": -2.12, "screening": 0.16}, "alignment_and_images_included_in_r²SCAN_eV": -0.34, "reference_sites_in_r²SCAN": [{"neighbours": "4 Ga at 2.03 to 2.04 Å", "Bader_charge_e": -1.32}]}, {"line": "Ge 2p", "atom": "Ge2", "which": "the defect's own Ge", "neighbours_in_r²SCAN": "3 N at 1.99 to 2.00 Å", "Bader_charge_in_r²SCAN_e": 1.09, "against": "the line of Ge_Ga(+1) in the same crystal", "shift_eV": {"r²SCAN": -1.97, "HSE06": -1.99, "PBEsol": -1.86}, "agreement_between_methods": "The three methods agree on the sign. They span 0.13 eV, or 7% of their mean size.", "parts_in_r²SCAN_eV": {"initial_state": -1.76, "screening": -0.21}, "alignment_and_images_included_in_r²SCAN_eV": -0.33, "reference_sites_in_r²SCAN": [{"neighbours": "4 N at 1.88 to 1.89 Å", "Bader_charge_e": 2.03}]}, {"line": "Ga 2p", "atom": "Ga4", "which": "the Ga whose bonds the defect changes most, or one of several such, which is on or near a site of its own, 1.9 Å from the nearest part of the defect", "neighbours_in_r²SCAN": "1 O at 1.89 Å and 3 N at 1.94 to 1.95 Å", "Bader_charge_in_r²SCAN_e": 1.66, "against": "the line of Ga in the perfect crystal", "shift_eV": {"r²SCAN": 0.16, "HSE06": 0.16, "PBEsol": 0.15}, "agreement_between_methods": "The three methods agree on the sign. They span 0.01 eV, or 6% of their mean size.", "parts_in_r²SCAN_eV": {"initial_state": 0.13, "screening": 0.03}, "alignment_and_images_included_in_r²SCAN_eV": -0.01, "reference_sites_in_r²SCAN": [{"neighbours": "4 N at 1.95 Å", "Bader_charge_e": 1.61}]}], "structure_in_r²SCAN": {"shape": "One O lies 0.86 Å from a 4-fold site of N, with 3 Ga at 1.88 to 1.89 Å. One Ge lies on a 4-fold site of Ga, with 3 N at 1.99 to 2.00 Å. Those two atoms are 2.73 Å apart.", "largest_force_eV_per_Å": 0.03, "triplet_above_the_closed_shell_at_this_structure_and_k_point_eV": 1.93, "nearest_and_most_shifted_atoms": {"columns": "atom, x, y and z (Å from the defect's middle), Bader charge (e), and initial-state shift (eV; Ga 2p, Ge 2p, N 1s and O 1s) from its own site in the perfect crystal, or for one of the defect's own atoms from its reference", "rows": ["O1 1.099 -0.637 -0.497 -1.32 -2.12", "Ge2 -1.099 0.637 0.498 +1.09 -1.76", "Ga3 0.482 -0.280 -2.233 +1.67 +0.07", "Ga4 0.480 -2.149 0.452 +1.66 +0.13", "Ga5 2.099 0.656 0.452 +1.66 +0.12", "N6 -1.256 0.726 2.481 -1.61 -0.03", "N7 -1.235 2.525 -0.129 -1.60 +0.06", "N8 -2.803 -0.191 -0.129 -1.60 +0.08", "N9 2.067 -3.093 -0.153 -1.60 -0.23", "N10 3.712 -0.241 -0.154 -1.61 -0.23", "N11 0.419 -2.123 -2.799 -1.61 -0.08", "N12 2.048 0.695 -2.799 -1.61 -0.08", "Ga13 2.015 -3.009 -2.102 +1.62 -0.04", "Ga14 3.617 -0.241 -2.104 +1.62 -0.04", "Ga15 0.379 -0.218 3.040 +1.61 +0.11", "Ga16 3.622 -2.090 0.461 +1.62 -0.04", "N17 -1.143 0.660 -2.727 -1.60 +0.21", "N18 1.996 2.485 -0.177 -1.61 +0.15", "N19 -1.161 -2.969 -0.176 -1.61 +0.15", "N20 0.418 -2.059 2.396 -1.61 +0.16", "N21 1.991 0.668 2.396 -1.61 +0.16"]}, "references": {"Ge_Ga(+1)": "One Ge lies on a 4-fold site of Ga, with 4 N at 1.88 to 1.89 Å.", "O_N(+1)": "One O lies on a 4-fold site of N, with 4 Ga at 2.03 to 2.04 Å."}, "primitive_cell_Å": ["3.1839 0.0000 0.0000", "-1.5920 2.7574 0.0000", "0.0000 0.0000 5.1846"], "supercell_matrix": [[3, -1, 1], [-2, -3, 2], [1, -2, -2]], "nearest_image_Å": 12.6}, "run_times": ["r²SCAN relaxation in VASP, with core levels and a triplet's single point, 3 runs (156 atoms): 1,156 to 1,331 s each on 16 vCPUs (AMD EPYC, Intel Xeon).", "r²SCAN relaxation of the perfect cell in VASP, with core levels (156 atoms): 701 s on 16 vCPUs (AMD EPYC).", "r²SCAN single point in VASP, and its Bader charges in critic2, 4 runs (156 atoms): 605 to 937 s each on 16 vCPUs (AMD EPYC).", "r²SCAN single points without a core hole and with each, in VASP, from a semilocal warm-up, 5 runs (156 atoms): 970 to 1,836 s each on 16 vCPUs (AMD EPYC).", "HSE06 single point without a core hole, in VASP, from a semilocal warm-up, 4 runs (156 atoms): 2,531 to 3,015 s each on 16 vCPUs (AMD EPYC).", "HSE06 single point with a core hole, in VASP, from a semilocal warm-up, 7 runs (156 atoms): 1,786 to 3,856 s each on 16 vCPUs (AMD EPYC, Intel Xeon).", "PBEsol single points without a core hole and with each, in VASP, from a semilocal warm-up, 5 runs (156 atoms): 486 to 1,808 s each on 16 vCPUs (AMD EPYC).", "PBEsol single point without a core hole, in VASP, from a semilocal warm-up (156 atoms): 181 s on 16 vCPUs (Intel Xeon)."]}